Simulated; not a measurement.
{"formula": "Zr2CoP", "space_group": "P2_1/m", "property": "surface energy and work function", "of": {"face": "(1 0 0)", "termination": "P, with Zr at 0.41 Å beneath it as cut"}, "method": {"name": "r²SCAN on a slab", "program": "dft", "known_error": "In our r²SCAN tests on four faces of Fe and Ni, work functions were 0.25 to 1.0 eV too low, and Fe's mean surface energy matched measurement; other magnets' are untested."}, "notes": ["Those differ slightly, which adds to the error of any difference between the runs, and can by itself fail a check.", "The slab was started in the crystal's magnetic order, and no other was tried at the face.", "The surface stress is rough: in our test on one face of a metal, it went from 0.8 to 1.9 N/m with the mesh and the thickness.", "The moments are sizes, for each element's outermost atoms, however deep those lie. Each is within a sphere whose radius is about 0.4 of its atom's shortest bond, so a change in that bond at the face changes the value by that alone.", "The cut breaks 22.1 Zr–P (2.75 to 2.78 Å), 14.8 Zr–Zr (3.36 to 3.43 Å) and 7.4 Zr–Co (2.88 Å) bonds per nm², for the two new faces together.", "The slab is bare and stoichiometric. A learned potential (PET-OMat) chose its cut and starting positions, from which r²SCAN relaxed it. A reconstruction may have been missed, and no other thickness was tried.", "The remaining notes are on the crystal's structure and ground state.", "r²SCAN puts the magnetic metals Cr, Fe and Co too low in energy beside many of their compounds, so one that has been made can seem unstable, most of all where that element is among its competing phases."], "caution": "The crystal's structure or ground state is in some doubt; see the notes after the results.", "structure": {"cell": {"a": 5.245, "b": 3.634, "c": 7.455, "beta": 109.98}, "sites": [["Zr", "2e", 0.2051, 0.25, 0.42], ["Zr", "2e", 0.7247, 0.25, 0.936], ["Co", "2e", 0.1414, 0.25, 0.7889], ["P", "2e", 0.6408, 0.25, 0.2888]], "relaxed_in": "r²SCAN", "starting_structure": "a calculated one from the Materials Project", "slab": {"atoms": 48, "thickness_A": 14.8, "surface_cell": {"a": 7.27, "b": 7.46, "gamma": 90.0}}}, "values": {"surface_energy_J_per_m2": 1.75, "work_function_eV": 3.93, "tensile_surface_stress_averaged_over_directions_N_per_m": 0.6, "outer_atoms_move_out_from_slab_middle_A": {"P": -0.14}, "moment_within_spheres_of_topmost_atoms_μB": {"Co": 0.04}, "their_moment_within_spheres_in_the_crystal_μB": {"Co": 0.82}}, "ground_state": {"method": "r²SCAN", "program": "dft", "energy_above_hull_meV_per_atom": 12, "magnetic_order": "antiferromagnetic"}, "notes_on_the_results": {"notes": ["The remaining notes are on the crystal's structure and ground state.", "DFT often gives a metal weak moments that the real one lacks, so this one's may not be real."]}, "run_times": {"this_property": ["The learned potential PET-OMat, first guess at the structure, which DFT may not use (16 atoms): 7 s on 4 vCPUs (Intel Xeon).", "The learned potential PET-OMat, screening and relaxations of candidate slabs, 3 runs (at most 96 atoms): from 49 s (1 face) to 4.2 min (13 faces) on 16 vCPUs, summing to 5.9 min.", "r²SCAN relaxation in a fixed cell, 3 runs (spin-polarised, cell with vacuum, 6 steps): from 2.0 min (32 atoms, 36 k-points) to 4.3 min (48 atoms, 25 k-points) on 16 vCPUs (AMD EPYC), summing to 9.8 min.", "r²SCAN single point, 6 runs (spin-polarised): from 1.7 min (16 atoms, 810 k-points) to 6.7 min (48 atoms, 64 k-points, cell with vacuum) on 16 vCPUs (AMD EPYC), summing to 20 min.", "r²SCAN relaxation in a fixed cell (32 atoms, 36 k-points, spin-polarised, cell with vacuum, 7 steps): 19 min on 16 vCPUs (AMD EPYC).", "Together these used 14 vCPU-hours.", "These runs were for 3 cuts of its faces together."]}}